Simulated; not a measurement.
{"formula": "RbTl2SeF", "space_group": "P2_1/m", "property": "relaxed structure and formation energy", "method": {"name": "r²SCAN+rVV10", "program": "our DFT code"}, "notes": ["DFT took every step of the relaxation. No distortion of lower symmetry was looked for, except any that an order of spins or orbitals brings, so the crystal may be unstable against one.", "The values with spin–orbit coupling rest on a further run, with no atom moved. All the others leave it out. In our tests on six compounds, our DFT code and VASP differed by 0.01 eV per atom on average in the coupling's effect on the formation energy.", "The hull is built from a list of measured and predicted phases of these elements, in the same method. Most of those were relaxed by a learned potential and then loosely by DFT, which in a few left the potential's cell as it was.", "Without spin–orbit coupling, which lowers free atoms of Tl, Pb, Bi and Po, the cohesive energy is too high.", "A label such as Tl1 counts that element's sites, in the structure's order.", "The formation energy is relative to bcc Rb, hcp Tl, trigonal Se and F₂ molecules.", "Our list of phases has no other structure of this formula, so none was compared.", "Without spin–orbit coupling, a narrow gap in r²SCAN+rVV10 of a compound of Sb, Te, Hg or Tl can be too wide as well as too narrow."], "caution": "Some of these results are doubtful; see the notes after them.", "values": {"formation_energy_eV_per_atom": -1.348, "energy_above_hull_meV_per_atom": 73, "cohesive_energy_eV_per_atom": 3.17, "band_gap_eV": 1.18, "gap_is_direct": false, "least_direct_gap_eV": 1.36, "density_g_per_cm3": 6.7, "volume_Å3_per_atom": 29.34, "magnetic_order": "none", "formation_energy_with_spin_orbit_eV_per_atom": -1.307, "band_gap_with_spin_orbit_eV": 1.09, "least_direct_gap_with_spin_orbit_eV": 1.22, "dimensions_of_bonding": 3, "is_polar": false, "nearest_neighbours_Å": {"Tl–F": 2.36, "Rb–F": 2.68, "Tl–Se": 3.01}, "neighbours": {"Rb": "3 F (2 at 2.68 and 1 at 2.70 Å), 3 Se (2 at 3.64 and 1 at 3.94 Å) and 3 Tl (1 at 3.85 and 2 at 3.90 Å)", "Tl1": "1 F at 2.36 Å, 2 Se at 3.09 Å and 5 Tl (2 at 3.52, 1 at 3.64 and 2 at 3.68 Å)", "Tl2": "3 Se (2 at 3.01 and 1 at 3.21 Å), 4 Tl (2 at 3.52, 1 at 3.64 and 1 at 3.90 Å) and 2 Rb at 3.90 Å", "Se": "5 Tl (2 at 3.01, 2 at 3.09 and 1 at 3.21 Å) and 3 Rb (2 at 3.64 and 1 at 3.94 Å)", "F": "1 Tl at 2.36 Å and 3 Rb (2 at 2.68 and 1 at 2.70 Å)"}, "lowest_mixture_of_other_formulas": [{"formula": "Tl2Se", "space_group": "P3", "share_of_atoms": 0.6, "formation_energy_eV_per_atom": -0.424, "structure_is_by_analogy": true}, {"formula": "RbF", "space_group": "Fm-3m", "share_of_atoms": 0.4, "formation_energy_eV_per_atom": -2.916, "structure_is_from": "the Materials Project"}], "energy_above_that_mixture_meV_per_atom": 73, "lower_form_from_a_second_start": {"space_group": "P2_1/m", "cell": {"a": 8.894, "b": 4.308, "c": 7.776, "beta": 100.28}, "sites": [["Rb", "2e", 0.1747, 0.25, 0.4538], ["Tl", "2e", 0.1459, 0.25, 0.9523], ["Tl", "2e", 0.5624, 0.25, 0.7969], ["Se", "2e", 0.6686, 0.25, 0.1915], ["F", "2e", 0.9789, 0.25, 0.684]]}}, "structure": {"cell": {"a": 7.531, "b": 4.385, "c": 8.932, "beta": 95.97}, "sites": [["Rb", "2e", 0.2202, 0.25, 0.4664], ["Tl", "2e", 0.1239, 0.25, 0.8818], ["Tl", "2e", 0.6389, 0.25, 0.8628], ["Se", "2e", 0.6267, 0.25, 0.2211], ["F", "2e", 0.9519, 0.25, 0.6447]], "relaxed_in": "r²SCAN+rVV10", "before_relaxation": {"source": "a calculated one from the Alexandria database", "space_group": "P2_1/m", "cell": {"a": 7.745, "b": 4.428, "c": 9.541, "beta": 96.09}, "sites": [["Rb", "2e", 0.2177, 0.25, 0.4739], ["Tl", "2e", 0.1249, 0.25, 0.8687], ["Tl", "2e", 0.6378, 0.25, 0.872], ["Se", "2e", 0.6192, 0.25, 0.2179], ["F", "2e", 0.9476, 0.25, 0.6408]]}}, "notes_on_the_results": {"notes": ["Through its 2 Se and 1 F, Tl1 shares an edge with 1 Tl, and corners with 6 Tl (Tl–Se–Tl 68 to 148°). Through its 3 Se, Tl2 shares edges with 3 Tl, and corners with 6 Tl (Tl–Se–Tl 68 to 148°). That count leaves out Rb.", "Started from a learned potential's guess instead, DFT relaxes the crystal into another form, with space group P2_1/m and 29.32 Å³ per atom, which is 7 meV per atom lower, and which the energy above the hull doesn't count.", "Neighbours in that form: Rb has 3 F (2 at 2.67 and 1 at 2.71 Å) and 2 Se at 3.58 Å. Tl1 has 1 F at 2.34 Å, 2 Se at 3.05 Å and 4 Tl (2 at 3.55 and 2 at 3.66 Å). Tl2 has 3 Se (2 at 2.99 and 1 at 3.05 Å) and 2 Tl at 3.66 Å [TlSe₃, with angles of 92 and 93°]. Se has 5 Tl (2 at 2.99 and 3 at 3.05 Å) and 2 Rb at 3.58 Å. F has 1 Tl at 2.34 Å and 3 Rb (2 at 2.67 and 1 at 2.71 Å). The shortest Rb–Tl distance is 3.86 Å and Rb–Rb 3.95 Å.", "The other values and the later notes are of the crystal, and not of that form.", "No moments survive from a start with parallel spins.", "The band gap is indirect, from a point near k = (0.18, 0, −0.31) to a point near k = (0, 0.35, 0.49). The least direct gap lies at a point near k = (0.18, 0, −0.31). Here k is in the reciprocal axes of the conventional cell."], "on_the_method": {"known_error": "On compounds with a large volume per atom in our tests, it missed measured formation enthalpies by 0.06 eV per atom and volumes by 1.7% on average. Its competing phases and elements may have used any of our builds. Put on one zero, their energies agreed within 0.13 meV per atom in nine of ten, but about one magnetic run in fifty ended in another state."}}, "run_times": {"relaxation_and_ground_state": ["The learned potential PET-MAD, first guess at the structure, which DFT may not use (10 atoms): 13 s on 4 vCPUs (AMD EPYC).", "Our DFT code, r²SCAN+rVV10 single point, 3 runs (10 atoms): from 11 s (24 k-points) to 21 s (36 k-points, spin-polarised) on 4 vCPUs (Intel Xeon), summing to 52 s.", "Our DFT code, r²SCAN+rVV10 single point (10 atoms, 140 k-points): 17 s on 16 vCPUs (Intel Xeon).", "Our DFT code, r²SCAN+rVV10 relaxation, 4 runs (10 atoms): from 7 s (36 k-points, 6 steps) to 22 s (36 k-points, 12 steps) on 16 vCPUs (Intel Xeon), summing to 59 s.", "Our DFT code, r²SCAN+rVV10 relaxation, 2 runs (10 atoms, 24 k-points): 27 s (6 steps) and 29 s (7 steps) on 4 vCPUs (Intel Xeon).", "Our DFT code, r²SCAN+rVV10 single point with band energies, 3 runs (10 atoms, 36 k-points): from 7 s (bands at 93 k-points) to 11 s (bands at 54 k-points) on 16 vCPUs, summing to 25 s.", "Our DFT code, r²SCAN+rVV10+SOC single point with band energies (10 atoms, 24 k-points, bands at 14 k-points): 10 s on 16 vCPUs (Intel Xeon).", "Together these used 38 vCPU-minutes."]}}